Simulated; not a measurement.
{"formula": "Fe2Pt2O7", "space_group": "Fd-3m", "property": "lattice thermal conductivity", "of": {"temperature_K": 300}, "method": {"name": "the phonons' Boltzmann equation with three-phonon, four-phonon and isotope scattering but none by spins, and wave-like tunnelling between branches, on forces from r²SCAN+U", "program": "The DFT code, phono3py 4.13 and FourPhonon 1.3, with our own scripts for the force constants", "known_error": "In our test of r²SCAN near 300 K on 44 crystals that are bonded in three dimensions, it lay typically 13% above single crystals' measured values and 50% above polycrystals', and one in ten was off by a factor of 2. None of those was a metal or a magnet, or held hydrogen."}, "notes": ["The crystal is taken as perfectly ordered, and any mixing of its elements on one kind of site, as in a solid solution, would usually lower the conductivity, and greatly if their masses differ widely.", "The conductivity is a mean over directions, for the perfect lattice as it is at 0 K, whether or not that survives to this temperature.", "The force constants were fitted to the forces in 32 randomly displaced supercells, with Born charges found by perturbation theory with PBEsol+U, on the crystal as relaxed in that, with a U of 3.5 eV on Fe.", "The strongest bonds set the cubic forces' share, which says little of a loosely held atom.", "The carriers' medians are weighted by the heat that each mode carries, and that of the free path needn't be the product of the other two. These medians follow whichever modes still carry the heat, so more scattering can raise them.", "Branches are counted from the lowest at each wavevector.", "The phonons' mesh has 343 wavevectors, and a listed mode's share of the heat is that of all its equivalent wavevectors together. The modes nearest Γ also stand for the longer waves that the mesh misses, so their shares, and those of the lowest frequencies, depend on the mesh.", "Tunnelling between branches is in the conductivity, and is left out of the shares of the heat and of the medians.", "An element's sites are numbered in the order in which the structure lists them.", "The heat capacity and the diffusivity too are the vibrations' alone.", "Wavevectors q are in the reciprocal axes of the conventional cell.", "The values leave out spin–orbit coupling.", "The remaining notes are on the crystal's structure and ground state.", "In our tests on oxides, the gap in r²SCAN with a U missed measured ones by 0.5 eV on average, and was about as often too wide as too narrow.", "r²SCAN+U can choose the wrong magnetic order, or give one to a crystal that really has none."], "values": {"conductivity_W_per_m_K": 6.2, "isotopically_pure_conductivity_W_per_m_K": 6.2, "conductivity_in_100_nm_grains_W_per_m_K": 3.7, "frequency_below_which_heat_is_carried_in_100_nm_grains_cm-1": {"50%": 77, "90%": 214}, "percent_of_heat_by_the_lowest_three_branches_in_100_nm_grains": 71, "lattice_thermal_diffusivity_mm2_per_s": 2.1, "isochoric_heat_capacity_MJ_per_m3_K": 2.93, "heat_carriers": {"median_free_path_nm": 66, "median_speed_km_per_s": 3.7, "median_lifetime_ps": 19, "percent_of_heat_capacity_that_carries_half_the_heat": 0.35}, "frequency_below_which_heat_is_carried_cm-1": {"50%": 56, "90%": 148}, "percent_of_heat_by_frequency_cm-1": {"0 to 50": 29, "50 to 75": 38, "75 to 100": 13, "100 to 125": 7, "125 to 150": 3, "150 to 175": 2, "175 to 200": 1, "200 to 225": 1, "225 to 250": 1, "over 250": 5}, "percent_of_heat_by_branch": {"1": 24, "2": 39, "3": 20, "4": 2, "5": 2, "6": 1, "7 to 66": 12}, "modes_that_carry_the_most_heat": [{"branch": 1, "at": "q = (1/7, 1/7, 1/7)", "equivalent_wavevectors": 8, "frequency_cm-1": 32, "speed_km_per_s": 3.8, "lifetime_ps": 62, "percent_of_heat": 11.9}, {"branch": 2, "at": "q = (1/7, 1/7, 1/7)", "equivalent_wavevectors": 8, "frequency_cm-1": 32, "speed_km_per_s": 3.8, "lifetime_ps": 62, "percent_of_heat": 11.9}, {"branch": 2, "at": "q = (2/7, 2/7, 0)", "equivalent_wavevectors": 12, "frequency_cm-1": 55, "speed_km_per_s": 3.8, "lifetime_ps": 51, "percent_of_heat": 11.4}, {"branch": 3, "at": "q = (2/7, 0, 0)", "equivalent_wavevectors": 6, "frequency_cm-1": 66, "speed_km_per_s": 6.5, "lifetime_ps": 22, "percent_of_heat": 8.8}, {"branch": 3, "at": "q = (1/7, 1/7, 1/7)", "equivalent_wavevectors": 8, "frequency_cm-1": 53, "speed_km_per_s": 6.0, "lifetime_ps": 11, "percent_of_heat": 5.5}, {"branch": 2, "at": "q = (3/7, 3/7, 1/7)", "equivalent_wavevectors": 24, "frequency_cm-1": 82, "speed_km_per_s": 3.4, "lifetime_ps": 16, "percent_of_heat": 4.8}, {"branch": 2, "at": "q = (3/7, 1/7, 1/7)", "equivalent_wavevectors": 24, "frequency_cm-1": 56, "speed_km_per_s": 3.5, "lifetime_ps": 9.0, "percent_of_heat": 3.1}, {"branch": 3, "at": "q = (3/7, 1/7, 1/7)", "equivalent_wavevectors": 24, "frequency_cm-1": 102, "speed_km_per_s": 5.5, "lifetime_ps": 3.3, "percent_of_heat": 2.9}], "heat_capacity_weighted_anharmonic_linewidth_percent_of_frequency": 3.7, "cubic_forces_at_classical_thermal_displacements_percent_of_harmonic": 11, "four_phonon_percent_of_heat_carrying_phonons_scattering": 10, "tunnelling_percent_of_conductivity": 10}, "structure": {"origin_choice": 2, "cell": {"a": 9.713}, "sites": [["Fe", "16c", 0, 0, 0], ["Pt", "16d", 0.5, 0.5, 0.5], ["O", "8a", 0.125, 0.125, 0.125], ["O", "48f", 0.3978, 0.125, 0.125]], "relaxed_in": "r²SCAN+U (U = 2.5 eV on Fe)", "starting_structure": "a calculated one from the Alexandria database"}, "ground_state": {"method": "r²SCAN+U", "program": "dft", "energy_above_hull_meV_per_atom": 54, "magnetic_order": "antiferromagnetic"}, "notes_on_the_results": {"notes": ["The forces are those of the antiferromagnetic state that was calculated, at 0 K. Its spins then have less symmetry than the crystal, so the fit averages the force constants over their domains, and misses the harmonic forces by 1.7%. Heat that the spins carry is left out, and so is their scattering of phonons. That scattering would lower the lattice's part, above all where the spins are disordered. In our test at 300 K, MnF₂, MnO and MnTe, and NiO and Fe₂O₃ with a U, came out at 0.7 to 1.4 times their measured conductivities, but Cr₂O₃ at 3.4 times.", "The conductivity would be 14% higher without four-phonon scattering, and 1% higher in the relaxation-time approximation.", "Our own correction for the longest sound waves, which phono3py's mesh samples poorly, gives 19% of the conductivity.", "The grains' walls are taken to scatter every phonon. The conductivity in grains includes 0.60 W/(m K) of tunnelling, which was calculated again with the walls' scattering added to the modes' widths.", "Tunnelling isn't calculated again for the mean values without four-phonon scattering and with one isotope of each element, but is held at 0.62 W/(m K).", "By the fitted force constants, the lowest optical mode at Γ is 102 cm⁻¹, with 100% of its kinetic energy on Fe; and the lowest mode of the waves that double the cell, at X, is 68 cm⁻¹, with 48% of its kinetic energy on Pt, 33% on O (32% on O2) and 19% on Fe. A mode can be low because its atoms are heavy, so these shares needn't show which atom is held most loosely.", "A separate calculation of its harmonic spectrum, by frozen waves, found no imaginary mode at its own wavevectors."]}, "run_times": {"this_property": ["Drawing of randomly displaced supercells: 2 s on 4 vCPUs (AMD EPYC).", "r²SCAN+U single point, 36 runs (spin-polarised): from 16 s (66 atoms, 12 k-points) to 1.7 min (110 atoms, 16 k-points) on 16 vCPUs, summing to 31 min.", "PBEsol+U single point (22 atoms, 75 k-points, spin-polarised): 19 s on 4 vCPUs (AMD EPYC).", "PBEsol+U single point (22 atoms, 200 k-points, spin-polarised): 12 s on 16 vCPUs (AMD EPYC).", "PBEsol+U relaxation (22 atoms, 75 k-points, spin-polarised, 5 steps): 14 s on 16 vCPUs (AMD EPYC).", "PBEsol+U single point with band energies, 2 runs (22 atoms, 200 k-points, spin-polarised): 9 s (bands at 4 k-points) and 18 s (bands at 51 k-points) on 16 vCPUs (AMD EPYC).", "PBEsol+U DFPT permittivity and Born charges with their ground state (22 atoms, 5×5×5 k-mesh, further k-points of its own for the field's response, spin-polarised): 76 s on 16 vCPUs (AMD EPYC).", "phono3py and FourPhonon, phonon Boltzmann transport with three-phonon scattering and randomly sampled four-phonon processes, after a fit of force constants to given forces (22 atoms, 343 three-phonon q-points): 79 s on 16 vCPUs (AMD EPYC).", "Together these used 9.2 vCPU-hours."]}}